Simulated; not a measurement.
{"formula": "CsTl2IrBr8", "space_group": "P2/m", "property": "band gap", "method": {"name": "HSE06, without phonons or spin–orbit coupling", "program": "dft", "known_error": "In our tests HSE06 left no gap in two magnets that are measured to have one of about 1 eV or more."}, "notes": ["The calculation keeps the crystal's symmetry, so it could miss a gap that needs orbitals or charges to order, or atoms to pair.", "Spin–orbit coupling, which is left out, can open a gap in a partly filled 4d or 5d shell.", "An atomic sphere holds only a third to three quarters of a 4d or 5d ion's spin.", "The remaining notes are on the crystal's structure and ground state.", "Without a U, r²SCAN+rVV10 can turn an insulating oxide or halide with moments into a metal.", "The magnetic orders were compared without spin–orbit coupling, which is strong on Ir, and can change which is lowest.", "r²SCAN+rVV10 can give a metal moments that are too large, or that the real one lacks, and can choose the wrong order."], "caution": "The crystal's structure or ground state is in some doubt; see the notes after the results.", "structure": {"cell": {"a": 5.902, "b": 7.061, "c": 9.376, "beta": 106.5}, "sites": [["Cs", "1a", 0, 0, 0], ["Tl", "2n", 0.3266, 0.5, 0.6801], ["Ir", "1c", 0, 0, 0.5], ["Br", "2m", 0.3542, 0, 0.7222], ["Br", "2n", 0.2477, 0.5, 0.0049], ["Br", "4o", 0.1675, 0.2467, 0.3725]], "relaxed_in": "r²SCAN+rVV10", "starting_structure": "a calculated one from the Alexandria database"}, "values": {"band_gap_eV": 0.0, "sizes_of_the_largest_moments_within_atomic_spheres_μB": {"Ir": 0.45}}, "ground_state": {"method": "r²SCAN+rVV10", "program": "dft", "energy_above_hull_meV_per_atom": 62, "band_gap_eV": 0.0, "band_gap_with_spin_orbit_eV": 0.0, "magnetic_order": "ferromagnetic", "kind_of_order_is_decided_in_this_method": false}, "notes_on_the_results": {"notes": ["Neither spin has a gap at the Fermi level in HSE06.", "The remaining notes are on the crystal's structure and ground state.", "The crystal's relaxation began in space group P-1 with 12 atoms in the primitive cell, and ended within 0.03 Å of the higher symmetry of space group P2/m.", "The magnetic order is undecided, since the lowest states are too close to rank with confidence.", "Spin–orbit coupling takes the ground state's largest spin moment from 0.35 to 0.19 μB."]}, "run_times": {"this_property": ["HSE06 single point with band energies, 2 runs (12 atoms, 48 k-points, bands at 12 k-points, spin-polarised): 99 s to 1.7 min each on 32 vCPUs (Intel Xeon).", "PBEsol+U single point, 6 runs (12 atoms, 8 k-points, spin-polarised): 10 to 21 s each on 4 vCPUs (Intel Xeon), summing to 93 s.", "PBEsol+U search for the lowest filling of the orbitals (12 atoms, 8 k-points, spin-polarised, light settings): 62 s on 4 vCPUs (Intel Xeon).", "Together these used 2.0 vCPU-hours."]}}